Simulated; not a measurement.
{"material": "amorphous Sn₇₉Al₂₁ oxide", "nominal_atomic_percent": {"Al": 7.25, "O": 65.46, "Sn": 27.29}, "how_its_cells_were_made": "The learned potential PET-MAD-S 1.6 cooled 6 melts of about 100 atoms (starting temperature 3200 to 3700 K) at 71 to 81 K/ps, with its pressure corrected to DFT's, to 45% of their starting temperature, and then to 300 K in a few ps. VASP, in r²SCAN+rVV10 without spin, then relaxed each glass's atoms and volume at 0 K. Springs kept the hot anions from pairing. So fast a quench leaves more disorder than a real glass has, and the composition may really crystallise or unmix.", "cell": "Number 6 of 6. One cell's values scatter about the glass's.", "atoms_in_the_cell": {"Al": 8, "O": 68, "Sn": 28}, "structure": {"method": "A learned potential's quench, last relaxed in r²SCAN+rVV10 by our DFT code.", "cubic_cell_side_angstrom": 10.843, "positions_angstrom": {"Al": [[0.95, 0.7, 5.41], [6.71, 0.8, 3.46], [7.32, 7.23, 8.39], [4.53, 5.01, 10.26], [10.39, 7.7, 6.15], [1.51, 3.59, 4.04], [7.43, 8.98, 5.34], [0.01, 3.89, 6.24]], "O": [[3.38, 6.58, 4.4], [1.28, 6.35, 10.27], [7.66, 5.52, 7.93], [6.47, 5.31, 4.72], [0.6, 0.04, 8.68], [0.81, 7.47, 4.91], [10.13, 3.36, 1.56], [9.05, 0.61, 8.04], [10.18, 8.46, 10.38], [8.91, 3.66, 6.19], [6.74, 10.18, 6.48], [3.24, 3.76, 3.46], [10.02, 6.05, 1.47], [10.07, 8.34, 2.51], [1.04, 9.94, 4.06], [3.24, 0.9, 2.04], [4.47, 10.77, 7.59], [9.06, 0.26, 10.56], [4.66, 2.18, 0.14], [10.12, 5.95, 6.48], [7.24, 7.36, 6.39], [9.25, 8.73, 5.33], [8.86, 2.93, 9.2], [10.66, 0.31, 2.17], [6.07, 8.21, 4.36], [1.76, 4.17, 5.73], [6.35, 1.95, 8.03], [0.27, 2.03, 6.53], [0.61, 2.38, 10.26], [5.69, 2.3, 2.85], [3.04, 0.46, 10.14], [8.88, 6.09, 4.05], [2.22, 3.93, 0.71], [10.65, 8.09, 7.83], [6.2, 10.7, 9.98], [7.15, 1.76, 5.04], [7.48, 2.13, 0.43], [3.54, 4.08, 9.11], [0.37, 4.07, 7.99], [7.94, 8.9, 8.59], [2.31, 7.07, 1.84], [3.96, 6.62, 10.03], [1.49, 9.46, 0.63], [7.41, 7.84, 1.93], [4.56, 5.53, 6.99], [2.47, 2.03, 8.1], [10.6, 3.49, 4.41], [1.96, 10.29, 6.28], [4.34, 9.01, 0.7], [6.15, 4.29, 10.08], [4.54, 4.7, 1.15], [7.72, 6.71, 10.14], [2.77, 8.75, 8.95], [10.05, 0.57, 4.95], [5.6, 7.79, 8.42], [9.92, 5.28, 9.9], [1.21, 5.08, 3.01], [2.06, 6.14, 7.51], [1.9, 1.75, 4.28], [7.71, 10.12, 3.91], [5.06, 0.44, 4.54], [3.94, 8.2, 6.33], [4.29, 2.64, 5.89], [8.37, 1.57, 2.88], [7.46, 4.62, 1.67], [5.96, 10.59, 2.06], [5.18, 6.67, 2.54], [3.44, 9.28, 3.31]], "Sn": [[1.78, 10.41, 2.25], [0.35, 6.1, 8.5], [10.76, 6.58, 3.25], [3.16, 3.85, 7.11], [2.69, 2.49, 10.17], [9.7, 9.95, 3.63], [8.96, 7.6, 0.69], [3.91, 1.91, 3.8], [5.11, 6.7, 5.4], [8.15, 5.49, 5.96], [9.02, 2.27, 4.7], [4.66, 0.2, 0.52], [2.55, 7.92, 0.06], [10.66, 2.02, 8.47], [2.52, 8.61, 4.94], [7.12, 6.08, 2.89], [3.67, 7.13, 8.08], [0.38, 4.63, 0.53], [7.62, 1.33, 9.4], [9.44, 1.61, 1.15], [5.7, 1.2, 6.35], [6.03, 3.3, 1.17], [2.56, 10.7, 8.23], [6.02, 9.7, 8.27], [5.3, 8.71, 2.51], [9.79, 9.76, 8.97], [3.34, 5.57, 2.57], [8.03, 4.69, 9.72]]}}, "density": {"method": "The volume that VASP's r²SCAN+rVV10 gave after the learned potential's quench.", "known_error": "It was 4% from the measured density (root mean square) in 45 oxide glasses and dense films.", "g_per_cm3": 6.03}, "thermal_conductivity": {"method": "Calculated by the harmonic theory of Allen and Feldman, in r²SCAN+rVV10 without spin, by our plane-wave PAW DFT code. That relaxed the cell's atoms again at its volume, to 0.003 eV/Å, and found its force constants by perturbation theory, at 500 eV and Γ. They were interpolated to 4×4×4 wavevectors, with the long-ranged forces of the Born charges. A mode's diffusivity sums its couplings to the others by the heat flux, and we gave that sum's delta function a Gaussian's standard deviation of 1.2 meV, which is four spacings of the lower half of the modes. The modes have Bose–Einstein statistics, and the structure is frozen at every temperature. Anharmonicity, the long free paths of sound waves, any electrons' heat and a film's interfaces are left out.", "known_error": "It usually reads low, and it failed its check on films. For about 55 bulk oxide glasses at room temperature, it gave a median 0.8 of the measured value, and 0.65 to 1.1 for eight in ten. About a quarter of those were measured as diffusivities, which we multiplied by our own heat capacities. For 19 oxide and nitride films the median was 0.8 too, but that range was 0.5 to 1.6, and it predicted the changes between one laboratory's films no better than assuming none. In–Zn and In–Ga–Zn oxides read 0.45 to 0.75, and no oxide of Hf or Zr could be checked. Other temperatures are nearly unchecked, and the cold values can be much lower still, as Si₃N₄'s was at 100 K.", "cautions": ["Some of these results are doubtful; see the notes after them."], "at_300_k_w_per_m_k": 0.836, "along_x_y_and_z_at_300_k_w_per_m_k": [0.852, 0.856, 0.798], "by_temperature_w_per_m_k": {"100 K": 0.425, "150 K": 0.581, "200 K": 0.695, "250 K": 0.777, "300 K": 0.836, "400 K": 0.91, "500 K": 0.951, "600 K": 0.976}, "notes_on_the_results": {"cautions": ["In this cell, some interpolated modes away from Γ are imaginary, and are left out."]}}, "dielectric_response": {"method": "Perturbation theory in r²SCAN+rVV10 by our DFT code, on a shifted 2×2×2 mesh, with the ions' part from the harmonic modes at Γ. One soft mode can dominate that part in a cell.", "known_error": "These weren't themselves checked against measurements. In 356 oxide cells both constants were a median 2% above those of a method in VASP, whose static constant erred by about 25% against measured oxides. That one was 1.6 to 1.8 times too high for five of nine films with much La or Zr, and only 0.4 to 0.6 of the four highest measured constants, those of Nb₂O₅, SrTa₂O₆, LaLuO₃ and a bismuth borate.", "electronic_dielectric_constant": 4.04, "static_dielectric_constant": 19.9, "mean_born_charges_e": {"Al": 2.96, "O": -2.03, "Sn": 4.09}}, "run_times": ["r²SCAN+rVV10 relaxation, perturbation theory with a field and Allen–Feldman sums in our DFT code (104 atoms): 658 s on 16 vCPUs (AMD EPYC)."]}